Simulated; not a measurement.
{"formula": "TlPdPaSe3", "space_group": "Cmcm", "property": "Bader charges", "method": {"name": "r²SCAN+rVV10, with Bader's analysis of the density", "program": "our DFT code", "known_error": "In our tests on over 100 crystals, our DFT code's and VASP's mean charges of an element differed by 0.01 e in the median, and by about 0.3 e at most, in perchlorates, where our DFT code's match a calculation with all the electrons."}, "notes": ["Sites are numbered by element in the order of the structure's list, and are given only where an element's atoms differ by 0.05 e or more.", "A Bader charge is not an oxidation state: in a salt it's usually smaller, and in an alloy it also counts how the atoms share the space.", "Our own script averages the atoms' charges, and gives any maximum of the density on a bond between two like atoms of a non-metal or metalloid to those atoms.", "The values leave out spin–orbit coupling.", "The remaining notes are on the crystal's structure and ground state.", "Few compounds of Pa have been made, so a missing competing phase is likelier than usual.", "Without spin–orbit coupling, a narrow gap in r²SCAN+rVV10 of a compound of Sb, Te, Hg or Tl can be too wide as well as too narrow.", "With spin–orbit coupling a gap in r²SCAN+rVV10 is usually too narrow, so it needn't be nearer the real one than the gap without."], "values": {"mean_charges_e": {"Tl": 0.59, "Pd": -0.17, "Pa": 2.07, "Se": -0.83}, "charges_of_unlike_sites_e": {"Se1": -0.78, "Se2": -0.86}, "mean_basin_volumes_Å3": {"Tl": 28.5, "Pd": 19.5, "Pa": 19.7, "Se": 27.9}}, "structure": {"cell": {"a": 4.073, "b": 14.17, "c": 10.499}, "sites": [["Tl", "4c", 0, 0.2428, 0.25], ["Pd", "4c", 0, 0.5442, 0.25], ["Pa", "4a", 0, 0, 0], ["Se", "4c", 0, 0.9326, 0.25], ["Se", "8f", 0, 0.3657, 0.541]], "relaxed_in": "r²SCAN+rVV10", "starting_structure": "a calculated one from the Alexandria database"}, "ground_state": {"method": "r²SCAN+rVV10", "program": "our DFT code", "energy_above_hull_meV_per_atom": 0, "magnetic_order": "none"}, "run_times": {"this_property": ["Our DFT code, r²SCAN+rVV10 single point with Bader charges (12 atoms, 144 k-points): 86 s on 4 vCPUs (Intel Xeon)."]}}